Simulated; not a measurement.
{"film": "amorphous In–Ga oxide (In:Ga = 1:5)", "defect": "one H in an oxygen vacancy", "series": "Single H atoms in oxygen vacancies in amorphous In–Ga oxide (In:Ga = 1:5), from site to site", "method": "Plane-wave PAW DFT in our DFT code, at the one k-point (¼, ¼, ¼) and at the film's own fixed lattice. r²SCAN found the structures, with the middle of a smooth cutoff at 330 eV in the searches and then at 540 eV. HSE06, DD-PBE0 and HISS are single points at those structures, at 510 eV. DD-PBE0 has 1/ε∞ = 0.298 of exact exchange, by the film's calculated ε∞, and HISS is a double range-separated hybrid. An even number of electrons was relaxed without spin, and then tested for a lower magnetic state in r²SCAN, but in the hybrids only at saddles with a narrow gap. \"HSE06, relaxed\" is no single point, but has each structure converged again in HSE06. At each charge DFT relaxed starting structures about the site, and for a full shell that stayed there a learned potential proposed more. The lowest form at the site was taken, which needn't be the lowest in the cell. Where hops were searched, it then settled, step by step, into any lower minimum that it reaches with its electrons kept, either over less than 0.2 eV or, if that minimum is no hop away, by a way no higher than its lowest hop. Values are for the settled form unless they say otherwise. Only forms with the H on metal were searched, and a hydroxyl beside trapped electrons may lie lower. Further electrons count as the defect's if a metal within 4.2 Å of the H has a good share of them, so their trap may be a new bond beside it. Some starts at −1 moved metals or an O by 1 to 3 Å to make room for one, and how fast such a form arises is unknown. The learned potential followed up only the first round of those starts, and only where that gave a new or lower form. A formation energy has the Fermi level at the conduction edge, counts O from ½O₂ and H from ½H₂ at rest, and has Kumagai and Oba's correction for a charge's images. A level (q/q′) is the Fermi level at which those charges tie. Levels are counted from the same method's conduction edge in the perfect cell, with its atoms at rest, so a negative one is in the gap and a positive one in the band. That edge is at Γ, from a 2×2×2 mesh. Electrons that spread over more than a quarter of the atoms are the band's, and give no value. Atoms' shares and charges, lengths and harmonic wavenumbers are r²SCAN's. A free energy adds the ideal gas and three modes for each atom that comes or goes, and no other change in the film's vibrations or edges. To see whether the glass itself had relaxed, each full shell's form was undone, with any missing O put back in the best of up to 25 holes. A form one hop away wasn't, and may include such a gain. It's the end of one of the lowest few hops, and others may end lower. In, Ga and Zn count as bonded to O within 2.65, 2.35 and 2.5 Å, and to H within 2.45, 2.2 and 2.25. A bond to O is broken or made if it passes that by 0.15 Å on both sides. Coordinates are in Å from the O, the vacant site, the H or the middle of two H.", "film's_making": "The film is modelled by 8 cubic, periodic and stoichiometric cells of 180 atoms, with no surface and no hydrogen of their own. A learned potential cooled each from a melt, at 10 K/ps from 1,900 to 700 K, at no pressure. r²SCAN relaxed the cells to zero pressure, though a cube keeps a shear stress of about 1 GPa, and aged them: it put a vacancy (neutral, and +2) or a proton at each O, or a hydride beside each metal atom, relaxed, undid that and relaxed again, and kept any form that was over 0.04 eV lower with no O–O or metal–metal bond. A wider search can still find lower ones. A sputtered or ALD film isn't made so, and its structure may differ.", "known_errors": "At 34 sites r²SCAN's search was repeated with twice the effort and another seed. Of their 60 forms, 49 kept their energy within 0.05 eV. Seven came out lower, by up to 0.4 eV (about 30% of r²SCAN's gap), and four higher, by up to 0.75. Forms in five compositions were relaxed again in cells eight times as large, in r²SCAN at the lower cutoff and with no new search. Some bare vacancies then gave their electrons to the band, and fell by 0.4 to 1.5 eV (30% of r²SCAN's gap or more), so the small cell can hold forms that a film wouldn't. They were all three neutral ones whose filled level lay within 0.3 eV of the conduction edge, three of 13 from there to 0.7, and seven of nine at +1 within 0.6, but none of 13 deeper forms. With electrons kept at the defect, 39 levels moved by 0.05 eV (root mean square; 4% of that gap), and 81 formation energies by 0.06, but 20 others, in which more than five atoms move over 0.5 Å, by 0.18 (15%). At the same structures, 16 r²SCAN levels differed in VASP by 0.04 eV, and 40 formation energies by 0.07 (root mean squares; 3 and 5% of the gap). From each method's conduction edge, 29 levels lay on average 0.57 eV higher in r²SCAN than in the RPA with G₀W₀'s edge, and 0.40 higher in HSE06 (19 and 14% of G₀W₀'s gap). DD-PBE0's and HISS's differed from the RPA's by 2 and 5% of it (root mean squares), though their gaps are 17% wider. Those tests were made before starts that rearrange the film were added at −1. With about twice the starts, that form's energy then stayed within 0.05 eV at 11 of 16 sites, fell at two, by up to 0.7 eV (about half of r²SCAN's gap), and rose at three, by up to 0.5. In cells eight times as large, 20 forms with two electrons trapped beside one H were relaxed again too. Five of the nine whose filled level lay over r²SCAN's conduction edge or within 0.3 eV of it gave them to the band, but none of 11 deeper ones. With their electrons kept, their levels moved by 0.05 eV (root mean square; 3% of r²SCAN's gap). ", "lab_check": "We found no measured thermodynamic level or formation energy of this defect in an amorphous film, so those and their trends with composition are unchecked. In crystalline ZnO, r²SCAN makes H on an O site a shallow donor, as is observed. Five of hydrogen's harmonic wavenumbers in crystalline ZnO and In₂O₃ were 5.3% from measured ones in r²SCAN (root mean square, with the stretches' anharmonicity taken out), which just misses our bar of 5%. This defect's two were 8% low and 5% high. HSE06's gap of amorphous InGaZnO₄ is 21% under measured ones, and DD-PBE0's and HISS's are 8 to 9% over.", "cell": {"atoms": "In12 Ga60 O108", "side_Å": 13.13, "film's_density_g/cm³": 5.5}, "site": "cell 6, site 127 (InGa2), an O that was chosen at random, apart from its cell's others", "that_O_in_the_perfect_film": {"its_metals_(and_how_many_O_each_has)": "Ga at 1.83 Å (4 O), Ga at 1.90 Å (5 O), In at 2.12 Å (6 O)", "Bader_charge_e": -1.33, "electron's_potential_energy_over_the_mean_at_O_eV": 0.1, "atoms_within_3.5_Å_xyz": "O 0.00 0.00 0.00; Ga 0.31 -1.80 0.06; Ga 0.30 0.86 -1.67; In -1.07 1.56 0.95; O -0.19 2.47 -0.87; O 2.00 -1.74 0.78; Ga 2.58 0.04 1.03; O 1.80 -0.12 -2.14; O -1.04 -2.46 1.13; O -1.28 0.41 -2.66; O 0.55 -2.57 -1.56; O 1.74 0.71 2.47; O -1.53 0.27 2.69; O -3.02 0.91 0.22; O 2.85 1.37 -0.22; Ga -1.32 -1.54 2.73"}, "cell's_gap_eV": {"r²SCAN": 1.68, "HSE06": 2.79, "DD-PBE0": 3.98, "HISS": 3.78, "HSE06, relaxed": 2.84}, "calculated_static_permittivity_in_the_correction": 11.8, "charges": [{"charge": "+1", "starting_structures": "28", "hydrogen_is": "H on metal", "hydrogen": [{"nearest_O_Å": 2.761, "its_metals": "Ga at 1.62 Å (3 O), In at 2.07 Å (5 O)", "Bader_charge_e": -0.44}], "from_the_chosen_site_Å": 0.23, "film's_change": {"furthest_move": "O by 1.21 Å", "move_over_0.5_Å": "9 O, 4 Ga and 2 In", "bonds_broken": "4 In–O and 3 Ga–O", "bonds_made": "4 In–O and 4 Ga–O"}, "atoms_within_3.5_Å_xyz": "H 0.00 0.00 0.00; Ga 0.21 0.36 -1.56; In -0.13 1.57 1.34; O 0.02 2.18 -1.69; O -0.79 -2.48 0.97; O 1.55 0.45 2.29; O 1.82 -0.24 -2.24; Ga 0.80 -2.83 0.13; Ga 2.74 -0.23 1.11; O -1.28 0.21 2.68; O -1.12 0.07 -2.80; O -2.96 0.86 0.10; O 2.29 -2.00 0.67; Ga -1.09 -1.59 2.57; O 1.28 2.98 0.46; O 3.14 1.02 -0.16; O 0.80 -2.85 -1.69", "H's_wavenumbers_cm⁻¹": [1682, 859, 629], "formation_energy_eV": {"r²SCAN": 4.1, "HSE06": 4.25, "DD-PBE0": 4.8, "HISS": 4.91, "HSE06, relaxed": 4.27}, "of_which_the_images'_correction_in_r²SCAN_eV": 0.16, "a_lower_form_one_hop_away": {"hop": "from H on metal to a hydroxyl", "barrier_in_r²SCAN_eV": 0.94, "formation_energy_eV": {"r²SCAN": 3.09, "HSE06": 3.08, "DD-PBE0": 3.63, "HISS": 3.78, "HSE06, relaxed": 3.1}}, "to_add_for_a_free_energy_eV": {"note": "Those two gases can't be in equilibrium together. In H₂, water sets a far lower potential for O, which wasn't calculated."}}, {"charge": "0", "starting_structures": "6, of which 5 gave electrons to the conduction band", "hydrogen_is": "H on metal", "hydrogen": [{"nearest_O_Å": 2.6, "its_metals": "Ga at 1.63 Å (3 O), In at 2.36 Å (5 O)", "Bader_charge_e": -0.49}], "trapped_electrons": {"of_the_highest_filled_level": "Ga with 4 O has 37% (and gains 0.51 e), Ga with 4 O has 7% (and gains 0.08 e)", "closest_of_those_metals": "Ga–Ga at 3.27 Å, against 4.99 in the perfect film"}, "from_the_chosen_site_Å": 0.25, "film's_change": {"furthest_move": "Ga by 1.80 Å", "move_over_0.5_Å": "1 Ga and 3 O", "bonds_broken": "3 Ga–O", "bonds_made": "1 In–O and 2 Ga–O"}, "trapped_electrons'_Kohn–Sham_level_eV": {"r²SCAN": -0.27, "HSE06": -0.76, "DD-PBE0": -1.77, "HISS": -1.29, "HSE06, relaxed": -0.87}, "formation_energy_eV": {"r²SCAN": 6.42, "HSE06": 6.43, "DD-PBE0": 6.57, "HISS": 6.97, "HSE06, relaxed": 6.42}}, {"charge": "−1", "starting_structures": "65, of which 29 gave electrons to the conduction band, 2 trapped their charge elsewhere in the film and 9 went to another place or bonding", "hydrogen_is": "H on metal", "hydrogen": [{"nearest_O_Å": 2.462, "its_metals": "In at 1.68 Å (4 O), Ga at 2.17 Å (3 O)", "Bader_charge_e": -0.34}], "trapped_electrons": {"of_the_highest_filled_level": "Ga with 3 O has 19% (and gains 0.63 e), Ga with 3 O has 16% (and gains 0.63 e)", "closest_of_those_metals": "Ga–Ga at 2.38 Å, against 3.17 in the perfect film"}, "from_the_chosen_site_Å": 1.32, "film's_change": {"furthest_move": "O by 1.11 Å", "move_over_0.5_Å": "7 O and 2 Ga", "bonds_broken": "3 In–O and 1 Ga–O", "bonds_made": "1 In–O and 3 Ga–O"}, "atoms_within_3.5_Å_xyz": "H 0.00 0.00 0.00; In -1.44 0.58 0.63; Ga -0.24 -0.72 -2.03; O 1.40 -0.34 2.00; O -0.40 1.17 -2.16; Ga 2.24 -1.04 0.59; O 2.58 0.19 -0.75; Ga -0.06 -2.72 -0.75; O -0.57 1.81 2.20; O 0.98 2.73 -0.13; O -1.86 -0.82 2.26; O 1.59 -2.77 0.20; Ga 2.61 2.00 -0.12; Ga 0.23 2.87 -1.72; O -3.35 -0.18 -0.30; Ga 1.22 1.58 2.73; O 1.43 -1.14 -2.87", "H's_wavenumbers_cm⁻¹": [1933, 700, 471], "trapped_electrons'_Kohn–Sham_level_eV": {"r²SCAN": -0.82, "HSE06": -1.52, "DD-PBE0": -2.57, "HISS": -2.14, "HSE06, relaxed": -1.58}, "formation_energy_eV": {"r²SCAN": 5.26, "HSE06": 4.89, "DD-PBE0": 4.49, "HISS": 4.92, "HSE06, relaxed": 4.86}, "of_which_the_images'_correction_in_r²SCAN_eV": 0.09, "to_add_for_a_free_energy_eV": {"note": "Those two gases can't be in equilibrium together. In H₂, water sets a far lower potential for O, which wasn't calculated."}}], "level_(+1/−1)_from_the_conduction_edge_eV": {"r²SCAN": 0.58, "HSE06": 0.32, "DD-PBE0": -0.15, "HISS": 0.01, "HSE06, relaxed": 0.29}, "that_level_with_the_lower_forms_one_hop_away_eV": {"r²SCAN": 1.09, "HSE06": 0.9, "DD-PBE0": 0.43, "HISS": 0.57, "HSE06, relaxed": 0.88}, "stable_charge_at_the_conduction_edge,_before_any_hop": {"r²SCAN": "+1", "HSE06": "+1", "DD-PBE0": "−1", "HISS": "+1", "HSE06, relaxed": "+1"}, "those_methods_agree_on_it": false, "formation_energy_of_this_site's_vacancy_with_no_H,_before_any_settling_elsewhere,_by_charge_eV": {"+2": {"r²SCAN": 5.03, "HSE06": 5.34, "DD-PBE0": 6.42, "HISS": 6.47, "HSE06, relaxed": 5.39}, "0": {"r²SCAN": 3.9, "HSE06": 3.73, "DD-PBE0": 3.82, "HISS": 4.14, "HSE06, relaxed": 3.73}}, "energy_of_filling_it_from_H₂,_for_each_H,_with_electrons_at_the_conduction_edge_eV": {"from charge 0 to +1": {"r²SCAN": 0.2, "HSE06": 0.52, "DD-PBE0": 0.98, "HISS": 0.77, "HSE06, relaxed": 0.54}, "from charge +2 to +1": {"r²SCAN": -0.93, "HSE06": -1.09, "DD-PBE0": -1.63, "HISS": -1.56, "HSE06, relaxed": -1.12}}, "notes": ["At charge +1, the film doesn't go back once the defect is undone, but in r²SCAN stays 0.07 eV over where it began.", "At charge 0, in r²SCAN, the highest filled level lies over the conduction edge or within 0.6 eV of it, so in a larger cell the band may take its electrons.", "In DD-PBE0, the other charge is the stable one after that hop."], "note_on_the_runs": "A run of rough relaxations has up to four, with the time of all and the steps of the longest.", "run_times": ["rough r²SCAN relaxations of a search, in our DFT code, 46 runs (180 atoms): 87 to 3,721 s each on 4 vCPUs (AMD EPYC, Intel Xeon).", "relaxations with a learned potential, and not DFT, 2 runs (180 atoms): 7 s each on one shared H100.", "rough r²SCAN relaxations of a search, in our DFT code, 9 runs (180 atoms): 10 to 66 s each on one H100.", "r²SCAN relaxation and single point, in our DFT code, 2 runs (180 atoms): 14 to 18 s each on one H100.", "single points in HSE06, DD-PBE0, HISS, with the search for lower states, in our DFT code, 4 runs (180 atoms): 39 to 107 s each on one H100.", "HSE06 relaxation and single point, in our DFT code, 4 runs (180 atoms): 22 to 58 s each on one H100.", "r²SCAN force constants by finite differences, in our DFT code, 3 runs (180 atoms): 211 to 391 s each on 8 vCPUs (AMD EPYC, Intel Xeon).", "r²SCAN relaxation and single point, in our DFT code, 3 runs (180 atoms): 288 to 805 s each on 8 vCPUs (Intel Xeon).", "the molecule O₂ in each method, in our DFT code (2 atoms): 52 s on one H200.", "the molecule H₂ in each method, in our DFT code (2 atoms): 52 s on one H200.", "single points in r²SCAN, HSE06, DD-PBE0, HISS, with the search for lower states, in our DFT code (180 atoms): 153 s on one H100.", "single points in HSE06, with the search for lower states, in our DFT code (180 atoms): 43 s on one H100."]}